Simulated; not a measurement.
{"property": "core-level binding energies and their shifts (XPS)", "surface": "Si(100)-(2×1), with one Cl on each dimer atom", "species": "BuPO3H2 (butylphosphonic acid), after a reaction on the surface. 1 of its O is bonded to 1 Si of the surface. Cl came loose from the slab. Within the slab 1 Si–Cl bond opened.", "structure_from": "r²SCAN+rVV10 in our DFT code relaxed it, after a search with a learned potential. That search was for the whole adsorbate and met this product on the way, so other products may lie lower, and the barrier to it wasn't calculated. In that functional it lies at -0.91 eV from the clean slab and the free adsorbate.", "series": ["Core levels of the products of the adsorption of butyl compounds, BuX, on Si(100)-(2×1), with one Cl on each dimer atom, changing the head group X", "Core levels of the products of the adsorption of BuPO3H2 on Si(100), changing how the surface is ended"], "slab": "The slab was cut from the bulk crystal, with 7 atomic layers and an H-capped back. The lowest 2 layers and their H are held. Its pattern was then repeated in a wider cell. Here its cell has 112 Si, 43 H, 16 Cl, 4 C, P and 3 O in all, on 2.36 nm², which makes 0.42 of the added species per nm².", "definition": "A binding energy is the energy that takes one electron out of that atom's core shell, with the other electrons relaxed and the nuclei held, as in the main line of an X-ray photoelectron spectrum (XPS). It counts from the clean face's vacuum level, with the substrate's own lines held where they are on the clean face, as spectra are aligned in practice. A measured spectrum counts from the sample's Fermi level, and so lies several eV lower, so it's the distances between the lines here, the substrate's included, that compare with one. A shift is this line less the other, so that a positive one is a higher binding energy. Its initial-state part is the change in the depth of the shell's Kohn–Sham level without a hole, and its final-state part is the rest, which is negative where the hole is better screened. Satellites, multiplets and vibrations are left out.", "method": "Plane-wave PAW DFT in VASP 6.6.1, in r²SCAN, HSE06 and PBEsol, all on that one structure, with a cutoff of 450 eV, real-space projectors, Gaussian smearing of 0.05 eV, a shifted 2×2 mesh, and the Coulomb kernel cut off across the vacuum. The PAW files are Si_GW, H, Cl_GW, C, P_GW and O. Each energy is the difference of two self-consistent total energies, with and without the hole (ΔSCF). The hole is spherical and has no spin, and the rest of the core is frozen. The runs have no spin. The electron leaves the slab. Our own classical correction turns the thin slab, with a hole in every cell, into a thick solid with one hole. It treats the hole as a charge in a layered dielectric (after Komsa and Pasquarello, Phys. Rev. Lett. 110, 095505, 2013), whose permittivity is the slab's own answer to a field in r²SCAN. With a hole the bands' fillings are held, with few or no empty bands, so VASP's warnings of too few bands and of their order are expected. The energy is minimised until a step gains under 3 meV, or for at most 16 steps (twice, if those still gain over 30), in PBEsol from the ground state's orbitals, and then in each other functional from the last one's. That aims at the state which grows out of the ground state, though where the hole pulls an empty level down, electrons can drift into it. HSE06 took one point of that mesh, plus r²SCAN's change from there to the whole mesh. Charges are Bader's, from critic2, and count the hole's own. They're only a rough guide to a shift, since a hole makes its atom's basin swell, and the border between two atoms of one element moves easily. So a species' gain of Bader electrons overstates what the hole draws from the slab, most of all where its atom is bonded to the surface. A bond here is a distance within about 0.4 Å of the sum of two covalent radii.", "scale": "The calculation gives only differences, so each functional is made to match one measured line of each element, which no shift depends on: P 2p3/2 at 137.04 eV in PH3 gas (our estimate from the 136.87 eV of Perry et al., 1974, on a later calibration); O 1s at 539.9 eV in H2O gas (as given by Ozaki et al., 2016); C 1s at 290.84 eV in CH4 gas (as given by Wang and Chong, 2025); Si 2p3/2 at 107.1 eV in SiH4 gas (our estimate from the 107.3 eV that Ozaki et al., 2016 give for Si 2p, which we take for the doublet's centre); Cl 2p3/2 at 207.39 eV in HCl gas (as given by Beach, 1985).", "known_errors": "Our lab check was on bare and ended faces of Si, Ge, diamond and SiC, small organic molecules on Si and Ge, and bare III–V faces. r²SCAN missed 31 measured shifts between two lines of one element in one sample by 0.12 eV on average, or 25% of their mean size (HSE06 by 0.12 eV and PBEsol by 0.14 eV), and by 0.6 at most, and had the right sign in 24 of the 25 of 0.2 eV or more. It missed 6 distances between lines of unlike elements by 0.17 eV on average, or 0.06% (HSE06 by 0.16 eV and PBEsol by 0.24 eV), and by 0.3 at most. In a change of those from one species or surface to another it missed by 0.23 eV, or 25% of the changes' mean size. That met our own marks. It had no case like this one, with such a species on this sort of substrate, so these values' errors may be larger. On the molecules by which we chose the PAW files, r²SCAN's shifts differed on average from those of all-electron PySCF, whose whole core relaxes, by 0.25 eV for P (7%; 6 molecules; 0.10 eV in the final-state part alone), 0.03 eV for O (2%; 8 molecules; 0.05 eV in the final-state part alone), 0.05 eV for C (1%; 10 molecules; 0.03 eV in the final-state part alone), 0.18 eV for Si (7%; 6 molecules; 0.11 eV in the final-state part alone) and 0.09 eV for Cl (3%; 7 molecules; 0.03 eV in the final-state part alone). In tests on a few insulators and semiconductors, a line moved by 0.03 eV on average and 0.16 at most with the holes twice as far apart, at the same coverage (21 holes, in PBEsol); by 0.03 eV on average and 0.10 at most with a thicker slab (9 holes, in PBEsol); by 0.01 eV on average and 0.08 at most with a finer k-mesh (15 holes, in PBEsol); by 0.03 eV on average and 0.13 at most with a cutoff of 600 eV and exact projectors (9 holes, in r²SCAN). No shift of a surface species from a free molecule was checked against measurements, and such a one also has the error of the face's vacuum level. The lines are for this coverage, and include the field of the species in the other cells. In three PBEsol tests outside metals, a quarter of the coverage moved a line by 0.14 to 0.37 eV, or 14 to 27% of the species' change to the vacuum level. A line also depends on its structure: bonds 0.02 Å shorter moved one molecule's Hf 4f by 0.22 eV.", "substrate": {"about": "Its own lines are of a hole on one atom near the clean slab's middle, which is only 6 Å under its outermost atoms, moved by their initial-state shifts to the mean of that element's atoms there.", "binding_energy_eV": {"Si 2p3/2": {"r²SCAN": 104.93, "HSE06": 105.07, "PBEsol": 105.01}}, "standard_deviation_of_those_atoms'_levels_in_r²SCAN_eV": {"Si": 0.14}, "electronic_permittivity_in_the_slab's_middle_in_r²SCAN": 11.4, "change_of_the_vacuum_level_from_the_clean_face's_in_r²SCAN_eV": -0.59}, "lines": [{"line": "P 2p3/2", "atom": "P1", "which_is": "P in C4H11O3P, bonded to 3 O and C", "atoms_like_it_with_itself": 1, "bond_lengths_ang": {"O": [1.55, 1.55, 1.56], "C": [1.77]}, "height_over_the_clean_face's_outermost_heavy_atom_ang": 1.0, "binding_energy_eV": {"r²SCAN": 140.17, "HSE06": 140.3, "PBEsol": 139.79}, "shifts": [{"from": "free BuPO3H2's P bonded to 3 O and C", "eV": {"r²SCAN": 0.92, "HSE06": 0.94, "PBEsol": 0.76}, "initial-state_part_in_r²SCAN_eV": 2.58, "final-state_part_in_r²SCAN_eV": -1.66}], "in_r²SCAN": {"bader_charge_without_and_with_the_hole_e": [3.48, 2.73], "species'_gain_of_bader_electrons_with_the_hole": 0.2, "correction_for_the_hole's_images_already_included_eV": 1.63}}, {"line": "O 1s", "atom": "O2", "which_is": "O in C4H11O3P, bonded to P, and to Si of the surface", "atoms_like_it_with_itself": 1, "bond_lengths_ang": {"P": [1.55], "surface Si": [1.7]}, "height_over_the_clean_face's_outermost_heavy_atom_ang": -0.2, "binding_energy_eV": {"r²SCAN": 538.56, "HSE06": 538.54, "PBEsol": 538.45}, "shifts": [{"from": "free BuPO3H2's O bonded to P", "eV": {"r²SCAN": 1.84, "HSE06": 1.84, "PBEsol": 1.63}, "initial-state_part_in_r²SCAN_eV": 3.78, "final-state_part_in_r²SCAN_eV": -1.94}], "in_r²SCAN": {"bader_charge_without_and_with_the_hole_e": [-1.61, -0.94], "species'_gain_of_bader_electrons_with_the_hole": 0.2, "correction_for_the_hole's_images_already_included_eV": 1.52}}, {"line": "C 1s", "atom": "C3", "which_is": "C in C4H11O3P, bonded to 2 H, C and P", "atoms_like_it_with_itself": 1, "bond_lengths_ang": {"H": [1.09, 1.1], "C": [1.53], "P": [1.77]}, "height_over_the_clean_face's_outermost_heavy_atom_ang": 2.4, "binding_energy_eV": {"r²SCAN": 291.13, "HSE06": 291.21, "PBEsol": 291.12}, "shifts": [{"from": "free BuPO3H2's C bonded to 2 H, C and P", "eV": {"r²SCAN": 0.28, "HSE06": 0.3, "PBEsol": 0.2}, "initial-state_part_in_r²SCAN_eV": 1.49, "final-state_part_in_r²SCAN_eV": -1.21}], "in_r²SCAN": {"bader_charge_without_and_with_the_hole_e": [-0.67, -1.41], "species'_gain_of_bader_electrons_with_the_hole": 0.14, "correction_for_the_hole's_images_already_included_eV": 1.79}}, {"line": "O 1s", "atom": "O4", "which_is": "O in C4H11O3P, bonded to H and P", "atoms_like_it_with_itself": 2, "bond_lengths_ang": {"H": [1.0], "P": [1.55]}, "hydrogen_bonds": ["donated to Cl, 2.02 Å from the H"], "height_over_the_clean_face's_outermost_heavy_atom_ang": 1.6, "binding_energy_eV": {"r²SCAN": 539.0, "HSE06": 539.02, "PBEsol": 538.87}, "shifts": [{"from": "free BuPO3H2's O bonded to H and P", "eV": {"r²SCAN": -0.48, "HSE06": -0.45, "PBEsol": -0.57}, "initial-state_part_in_r²SCAN_eV": 1.4, "final-state_part_in_r²SCAN_eV": -1.88}], "in_r²SCAN": {"bader_charge_without_and_with_the_hole_e": [-1.46, -0.87], "species'_gain_of_bader_electrons_with_the_hole": 0.21, "range_of_the_like_atoms'_initial-state_shifts_from_this_one_eV": [0.0, 0.12], "correction_for_the_hole's_images_already_included_eV": 1.63}}, {"line": "C 1s", "atom": "C5", "which_is": "C in C4H11O3P, bonded to 2 H and 2 C", "atoms_like_it_with_itself": 1, "bond_lengths_ang": {"H": [1.1, 1.1], "C": [1.52, 1.53]}, "height_over_the_clean_face's_outermost_heavy_atom_ang": 2.9, "binding_energy_eV": {"r²SCAN": 290.35, "HSE06": 290.38, "PBEsol": 290.34}, "shifts": [{"from": "free BuPO3H2's C bonded to 2 H and 2 C (the one at 290.71 eV in r²SCAN, 1.52 and 1.52 Å from its heavy neighbours)", "eV": {"r²SCAN": -0.36, "HSE06": -0.36, "PBEsol": -0.43}, "initial-state_part_in_r²SCAN_eV": 0.72, "final-state_part_in_r²SCAN_eV": -1.08}], "in_r²SCAN": {"bader_charge_without_and_with_the_hole_e": [0.05, -1.05], "species'_gain_of_bader_electrons_with_the_hole": 0.09, "correction_for_the_hole's_images_already_included_eV": 1.89}}, {"line": "C 1s", "atom": "C6", "which_is": "C in C4H11O3P, bonded to 2 H and 2 C", "atoms_like_it_with_itself": 1, "bond_lengths_ang": {"H": [1.09, 1.09], "C": [1.53, 1.53]}, "height_over_the_clean_face's_outermost_heavy_atom_ang": 2.7, "binding_energy_eV": {"r²SCAN": 290.68, "HSE06": 290.72, "PBEsol": 290.66}, "shifts": [{"from": "free BuPO3H2's C bonded to 2 H and 2 C (the one at 290.77 eV in r²SCAN, 1.52 and 1.53 Å from its heavy neighbours)", "eV": {"r²SCAN": -0.1, "HSE06": -0.09, "PBEsol": -0.17}, "initial-state_part_in_r²SCAN_eV": 1.04, "final-state_part_in_r²SCAN_eV": -1.14}], "in_r²SCAN": {"bader_charge_without_and_with_the_hole_e": [0.04, -1.03], "species'_gain_of_bader_electrons_with_the_hole": 0.1, "correction_for_the_hole's_images_already_included_eV": 1.85}}, {"line": "C 1s", "atom": "C7", "which_is": "C in C4H11O3P, bonded to 3 H and C", "atoms_like_it_with_itself": 1, "bond_lengths_ang": {"H": [1.09, 1.09, 1.09], "C": [1.52]}, "height_over_the_clean_face's_outermost_heavy_atom_ang": 3.4, "binding_energy_eV": {"r²SCAN": 290.23, "HSE06": 290.24, "PBEsol": 290.19}, "shifts": [{"from": "free BuPO3H2's C bonded to 3 H and C", "eV": {"r²SCAN": -0.4, "HSE06": -0.4, "PBEsol": -0.46}, "initial-state_part_in_r²SCAN_eV": 0.62, "final-state_part_in_r²SCAN_eV": -1.02}], "in_r²SCAN": {"bader_charge_without_and_with_the_hole_e": [-0.03, -1.11], "species'_gain_of_bader_electrons_with_the_hole": 0.06, "correction_for_the_hole's_images_already_included_eV": 1.95}}, {"line": "Si 2p3/2", "atom": "Si8", "which_is": "surface Si bonded to 3 Si, and to O of the species", "atoms_like_it_with_itself": 1, "bond_lengths_ang": {"Si": [2.36, 2.37, 2.4], "species O": [1.7]}, "height_over_the_clean_face's_outermost_heavy_atom_ang": -1.9, "binding_energy_eV": {"r²SCAN": 106.18, "HSE06": 106.33, "PBEsol": 106.15}, "shifts": [{"from": "the substrate's own line", "eV": {"r²SCAN": 1.25, "HSE06": 1.26, "PBEsol": 1.14}, "initial-state_part_in_r²SCAN_eV": 0.96, "final-state_part_in_r²SCAN_eV": 0.29}], "in_r²SCAN": {"bader_charge_without_and_with_the_hole_e": [0.74, -0.3], "correction_for_the_hole's_images_already_included_eV": 1.35}}, {"line": "Cl 2p3/2", "atom": "Cl9", "which_is": "surface Cl with no bond", "atoms_like_it_with_itself": 1, "hydrogen_bonds": ["accepted from O, 2.02 Å from the H"], "height_over_the_clean_face's_outermost_heavy_atom_ang": -1.0, "binding_energy_eV": {"r²SCAN": 202.98, "HSE06": 202.96, "PBEsol": 203.05}, "in_r²SCAN": {"bader_charge_without_and_with_the_hole_e": [-0.71, -0.05], "correction_for_the_hole's_images_already_included_eV": 1.41}}], "agreement_of_the_functionals": {"shifts_whose_sign_they_agree_on": 7, "shifts_whose_sign_they_disagree_on": 0, "other_shifts_within_0.1_eV_of_zero_in_one_or_more": 1, "their_mean_span": "0.12 eV, or 17% of the shifts' mean size"}, "clean_face's_top_atoms'_binding_energies_in_r²SCAN_eV": ["Cl bonded to Si, 0.0 Å deep: 204.56", "Si bonded to Cl and 3 Si, 1.9 Å deep: 105.80", "Si bonded to 4 Si, 3.2 Å deep: 104.85"], "structure": {"about": "In Å, with z along the outward normal. The atoms with lines are numbered, and the rest of the species and the slab's nearest atoms follow.", "cell_ang": [[15.375, 0.0, 0.0], [0.0, 15.375, 0.0], [0.0, 0.0, 26.0]], "atoms": ["P1 0.00 0.00 0.00", "O2 0.12 -0.92 -1.24", "C3 -0.82 -0.84 1.33", "O4 1.40 0.41 0.53", "C5 1.12 -2.47 1.82", "C6 -0.38 -2.27 1.62", "C7 1.45 -3.87 2.32", "Si8 0.26 -1.13 -2.92", "Cl9 1.93 1.56 -2.07", "O -0.89 1.23 -0.33", "H 0.99 -4.06 3.29", "H 1.08 -4.63 1.63", "H 2.53 -4.01 2.42", "H 1.64 -2.29 0.87", "H 1.50 -1.72 2.52", "H -0.74 -2.93 0.83", "H -0.91 -2.58 2.53", "H -1.89 -0.80 1.09", "H -0.66 -0.18 2.19", "H -0.45 2.05 -0.66", "H 1.94 0.83 -0.19", "Cl 0.12 4.06 -0.90", "Si 2.19 -0.35 -4.03", "Si -1.62 -0.40 -4.14", "Si 0.29 -3.53 -3.05", "Cl 0.33 -4.35 -1.15", "Cl -3.65 -0.37 -1.03", "Cl 4.33 -0.57 -0.94", "Si 2.21 3.63 -4.09", "Si 2.20 1.62 -5.39", "Si 0.28 4.38 -2.97", "Cl 4.29 3.77 -0.95", "Cl -3.57 3.54 -1.04", "Si 2.22 -2.16 -5.62", "Si -1.62 -2.21 -5.66", "Cl -3.51 -4.13 -1.04", "Si 4.15 -1.07 -2.94"]}, "run_times": ["the ground state of a slab in VASP, in PBEsol and then r²SCAN, with its answer to a field (179 atoms): 1,049 s on 32 vCPUs (Intel Xeon).", "the ground state of a slab in VASP, in PBEsol and then r²SCAN and then HSE06 (179 atoms): 4,624 s on 16 vCPUs (AMD EPYC).", "a core hole of a slab in VASP, in PBEsol and then r²SCAN, 9 runs (179 atoms): 475 to 767 s each on 32 vCPUs (AMD EPYC, Intel Xeon).", "a core hole of a slab in VASP, in PBEsol and then r²SCAN and then HSE06, 9 runs (179 atoms): 2,046 to 3,460 s each on 16 vCPUs (AMD EPYC, Intel Xeon)."]}